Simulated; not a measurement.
{"formula": "Ba2Sn3O8", "space_group": "C2/m", "property": "point defect", "of": {"defect": "Ba vacancy"}, "method": {"name": "r²SCAN supercell at one k-point, searched from several starting structures in PBEsol, corrected for its size, and set against HSE06's band edges", "program": "VASP 6.6.1, with our DFT code for the band edges and the permittivity, and pydefect 0.10.1 for the correction", "known_error": "This sort of defect wasn't checked systematically, but donors' levels deeper than 0.1 eV were 0.4 eV from measured ones on average, and anion vacancies' 0.6 eV, and localised holes were up to 0.8 eV too deep; formation energies were 0.5 eV off for Schottky and Frenkel pairs, nearly all in halides, and a like calculation of neutral oxygen vacancies was 0.8 eV off."}, "notes": ["Charges from +4 to −2 were calculated, in a supercell of 65 atoms whose images lie 10.2 Å apart. There, at one mean-value k-point, away from Γ, VASP relaxed 41 defect structures with PBEsol, and then, with r²SCAN, the best at each charge that the defect held. A relaxation stops, often at its first step in the second functional, once it is predicted to gain under 4 meV more in the first or 8 meV in the second, and that gain is counted. One that runs out of steps may have up to 50 meV left. The size correction (after Kumagai and Oba) uses a static permittivity of 9.3 to 10.4 by axis.", "At a charge of 0 or above, the vacancy's holes can bond the anions around it in many ways. So further starting structures brought those anions together, or moved one towards the empty site. The most promising new structures, if any, were also relaxed in r²SCAN, and count where it finds them clearly lower. A still lower one isn't ruled out.", "The remaining notes are on the crystal's structure and ground state.", "The gap in r²SCAN is typically 20 to 30% too narrow, by our tests."], "caution": "Some of these results are doubtful; see the notes after them.", "values": {"host_band_gap_eV": 3.87, "stable_charges": null, "transition_levels": [{"charges": "+3/+2", "above_valence_band_eV": 0.76, "below_conduction_band_eV": 3.1}, {"charges": "+2/+1", "above_valence_band_eV": 0.79, "below_conduction_band_eV": 3.08}, {"charges": "+1/0", "above_valence_band_eV": null, "below_conduction_band_eV": null}, {"charges": "0/-1", "above_valence_band_eV": null, "below_conduction_band_eV": null}, {"charges": "-1/-2", "above_valence_band_eV": 1.77, "below_conduction_band_eV": 2.09, "kind": "hole localised at the defect"}], "formation_energy_with_fermi_level_at_valence_band_top_eV": {"+3": 1.78, "+2": 2.54, "+1": 3.32, "0": null, "-1": 5.24, "-2": 7.01}, "formation_energy_with_fermi_level_in_mid_gap_eV": 3.14, "growth_for_these_energies": {"favours_the_defect": "most", "chemical_potentials_from_elements_at_0_K_eV": {"Ba": -5.61}, "in_equilibrium_with": ["the phases into which the crystal would decompose, in its place", "O₂ gas at 1000 K and 1 bar", "solid SnO₂ from the Materials Project", "solid BaSnO₃ from the Materials Project"]}, "opposite_growth": {"chemical_potentials_from_elements_at_0_K_eV": {"Ba": -3.9}, "in_equilibrium_with": ["the phases into which the crystal would decompose, in its place", "elemental Sn", "solid SnO₂ from the Materials Project", "solid BaSnO₃ from the Materials Project"], "adds_to_formation_energy_eV": 1.7}, "unpaired_electrons": {"+3": 1, "+2": 0, "+1": 1, "0": 0, "-1": 1, "-2": 0}, "capture_of_a_carrier": {"charge_before": -1, "captures": "electron", "zero_phonon_line_eV": 2.09, "relaxation_energy_eV": 1.09, "mean_phonon_energy_meV": 54, "huang_rhys_factor": 20.4, "classical_barrier_to_nonradiative_capture_eV": 0.23, "emission_peak_if_radiative_eV": 1.0, "emission_width_at_300_K_eV": 0.65}}, "structure": {"cell": {"a": 12.628, "b": 6.49, "c": 5.475, "beta": 110.01}, "sites": [["Ba", "4i", 0.2822, 0, 0.832], ["Sn", "2a", 0, 0, 0], ["Sn", "4h", 0, 0.2594, 0.5], ["O", "4i", 0.0914, 0, 0.4031], ["O", "4i", 0.3966, 0, 0.5215], ["O", "8j", 0.0929, 0.2169, 0.8853]], "relaxed_in": "r²SCAN", "starting_structure": "a calculated one, made by putting other elements into a structure from the Materials Project or the Crystallography Open Database and relaxing it with the learned potential PET-OMat"}, "ground_state": {"method": "r²SCAN", "program": "our DFT code", "energy_above_hull_meV_per_atom": 46, "magnetic_order": "none"}, "notes_on_the_results": {"notes": ["Aligned by the mean electrostatic potential, HSE06's valence-band top lies 0.79 eV below r²SCAN's, and its conduction-band bottom 0.24 eV above r²SCAN's, whose gap is 2.83 eV with the supercell's settings. These values leave out spin–orbit coupling, which hardly changes the ground state's gap. Unless it is said below, a deep level stays put while those edges move, so its depth changes by that edge's shift.", "The charges' crossing (+1/−2) lies 1.23 eV above the valence-band top. At the level (−1/−2) the hole is localised on a single O (one with 1 Ba and 2 Sn neighbours). Its energy is taken from the orbital that it empties, in the distorted cell with that orbital filled, since r²SCAN would spread it out, and moves with the valence-band top from r²SCAN to HSE06.", "At a charge of −2, its 6 nearest O (at first 2.57 to 2.87 Å away) move by up to 0.3 Å outwards. At a charge of +1, with one unpaired electron and 71% of the atoms' spin on one O, one O atom nearby moves 2.5 Å, into the empty site, and then has 1 O at 1.36 Å. At a charge of +2, one O atom nearby moves 2.9 Å, into the empty site, and then has 2 O at 1.47 to 1.50 Å. At a charge of +3, with one unpaired electron and 94% of the atoms' spin on three O, one O atom nearby moves 2.4 Å, into the empty site, and then has 2 O at 1.36 Å. At a charge of −1 the defect has the localised hole. 84% of its orbital is on one O. The O's 2 bonds to Sn, of 2.02 Å, lengthen by 0.12 Å, and its bond to Ba, of 3.48 Å, lengthens by 0.08 Å.", "At a charge of 0 it or the atoms near it can rearrange, but the best such structure that was found misses being stable by 0.69 eV where it comes nearest: its 6 nearest O (at first 2.57 to 2.87 Å away) move by up to 0.1 Å outwards and 0.5 Å inwards, and two O have formed a bond of 1.53 Å.", "These energies put the crystal 46 meV per atom above its competing phases of other formulas, so it is taken as level with them, which narrows the chemical potentials' range or fixes them.", "At a charge of −1 the defect can capture an electron from the conduction-band bottom, which frees 2.09 eV. The atoms then move, by 2.3 amu^½ Å in mass-weighted distance, and give 1.09 eV to phonons, so the emission peaks at 1.00 eV. Of that relaxation, 0.39 eV is the correction for the cell's size, mostly for the ions' polarisation beyond it. The motion and its forces are only those within the cell. By the forces that set off that motion, the phonons' mean energy is 54 meV, and so the Huang–Rhys factor is 20. That makes the band 0.57 eV wide at half its height in the cold, and 0.65 eV at 300 K. The two states' parabolas cross 0.23 eV up, which is the classical barrier to capture without light. Any error in HSE06's gap passes into these energies. Stiff modes rule the phonons' mean energy, so the Huang–Rhys factor is a lower bound. In our tests in GaN, this method's emission peaks were 0.15 to 0.9 eV too low.", "The closed shell at a charge of 0 came out unstable beside a stable open one, from whose structure it wasn't started. So a lower form or spin of it may have been missed, and its energy and levels aren't settled. By this method a hole also traps itself in the perfect crystal, by 0.63 eV, so no more than the rest of its depth binds it to the defect.", "These numbers aren't settled, and are only for information. The charges that came out stable are +3, +2, +1, −1 and −2. With the Fermi level at the valence-band top, the formation energy came out at 4.97 eV at a charge of 0. Counted from the valence-band top, the runs put the level (+1/−1) at 0.96 eV.", "O₂ is taken as no richer than at 1000 K and 1 bar, and all else is at 0 K. With the Fermi level less than 0.36 eV below the conduction-band bottom its energy is below zero, so it would form until it had pushed the Fermi level back.", "The level (+3/+2) lies inside r²SCAN's own valence band, and would leave the gap if it moved with that edge to HSE06's. The level (+2/+1) lies inside r²SCAN's own valence band, and would leave the gap if it moved with that edge to HSE06's. By this method, the last hole at a charge of +3 is bound hardly more deeply, if at all, than one that traps itself in the perfect crystal, which gains 0.63 eV with its self-interaction avoided. So it may belong or pass to the host, and that charge may not be stable. The charge +2 is stable by only 0.01 eV, which is within this method's error, so it may not be stable at all. Only the nearest neighbours are listed, so longer bonds may be left out. HSE06 often makes so wide a gap too narrow, by a few tenths of an eV or, in the widest, by over 2 eV, so levels may lie further from one edge or both than is given, and one just inside the true gap may be missed. The edges' error also passes into the formation energies of charged states, and of those with a shallow or localised carrier."]}, "run_times": {"this_property": ["Our DFT code, r²SCAN single point (13 atoms, 48 k-points): 6 s on 4 vCPUs (AMD EPYC 9R45).", "Our DFT code, HSE06 single point with band energies (13 atoms, 48 k-points, bands at 3 k-points): 82 s on 16 vCPUs (AMD EPYC).", "Our DFT code, r²SCAN single point with band energies (13 atoms, 100 k-points, bands at 4 k-points): 16 s on 4 vCPUs (AMD EPYC).", "Our DFT code, r²SCAN DFPT Γ-point phonons, permittivity and Born charges with their ground state (13 atoms, 48 k-points, further k-points of its own for the field's response): 29 s on 16 vCPUs (AMD EPYC).", "pydefect, finite-size charge corrections, 50 runs: 2 to 4 s each on 4 vCPUs (AMD EPYC), summing to 1.9 min.", "Its runs, timed or not, include those on the perfect crystal, and any on an element, but not those behind its hull of competing phases."]}}